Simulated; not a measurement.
{"formula": "C10H18", "space_group": "P2_1/c", "property": "orbital make-up of the electronic states", "method": {"name": "r²SCAN+rVV10, with Löwdin's projections of the states", "program": "our DFT code", "known_error": "In our tests on 61 crystals, our DFT code and VASP agreed within 0.05 eV on a centre and 1 point on a share nine times in ten, but another choice of orbitals often changes a share by 10 to 60% of itself, and typically moves a centre by 0.1 eV, or by 0.3 for an early metal's d and 0.7 for a metal's p."}, "notes": ["Our DFT code projects the states on free atoms' orbitals, made orthogonal by Löwdin's method, and our own script averages over energy, so counts and shares are approximate.", "A shell's centre is the mean energy of the middle 80% of its filled states, over all its element's atoms, and its marks are the means around their 10% and 90% points. Its count includes its share of the bonds, so a formally empty shell has one too.", "Energies are from the valence-band top, and states are counted down to −12 eV, or −17 for C 2p. A shell may have gaps between its marks, so its centre is a mean and needn't be a level. Weight in a distant band can pull a mark far out, and the centre too.", "The shares of the highest filled and the lowest empty state are means over any states that are degenerate with them. Those within 0.3 eV can differ, since a flatter band nearby can outweigh that state.", "The rest of the states lies in shells that aren't named, such as most elements' outer s, or in no orbital, as between the atoms.", "The remaining notes are on the crystal's structure and ground state.", "In a crystal of molecules, the gap in r²SCAN+rVV10 was typically 35 to 45% narrower than by G₀W₀ in our tests."], "values": {"filled_shells": {"C 2p": {"electrons_per_atom": 3.2, "centre_eV": -4.03, "lower_mark_eV": -9.2, "upper_mark_eV": -0.8}, "H 1s": {"electrons_per_atom": 0.7, "centre_eV": -4.5, "lower_mark_eV": -9.2, "upper_mark_eV": -1.8}}, "shares_within_0.3_eV_of_the_valence_band_top_percent": {"C 2p": 95, "H 1s": 4, "the rest": 1}, "shares_within_0.3_eV_of_the_conduction_band_bottom_percent": {"C 2p": 82, "H 1s": 4, "the rest": 14}, "shares_of_the_highest_filled_state_percent": {"C 2p": 95, "H 1s": 4, "the rest": 1}, "shares_of_the_lowest_empty_state_percent": {"C 2p": 79, "H 1s": 5, "the rest": 16}}, "structure": {"cell": {"a": 11.499, "b": 4.774, "c": 8.469, "beta": 106.59}, "sites": [["C", "4e", 0.0628, 0.061, 0.0096], ["C", "4e", 0.1253, 0.5641, 0.3901], ["C", "4e", 0.2521, 0.0569, 0.9106], ["C", "4e", 0.3149, 0.5826, 0.3], ["C", "4e", 0.4136, 0.7407, 0.3527], ["H", "4e", 0.0555, 0.2111, 0.4922], ["H", "4e", 0.0689, 0.5319, 0.2631], ["H", "4e", 0.12, 0.0275, 0.1361], ["H", "4e", 0.1328, 0.7084, 0.9083], ["H", "4e", 0.2441, 0.2824, 0.8842], ["H", "4e", 0.2738, 0.5547, 0.168], ["H", "4e", 0.3067, 0.0345, 0.0391], ["H", "4e", 0.4559, 0.6564, 0.7691], ["H", "4e", 0.4566, 0.7304, 0.9836]], "relaxed_in": "r²SCAN+rVV10", "starting_structure": "a measured one from the Crystallography Open Database"}, "ground_state": {"method": "r²SCAN+rVV10", "program": "our DFT code", "energy_above_hull_meV_per_atom": 109, "magnetic_order": "none"}, "notes_on_the_results": {"notes": ["The remaining notes are on the crystal's structure and ground state.", "Its volume ends 8% smaller than in the measured structure from which it began. The calculation leaves out thermal and zero-point expansion."]}, "run_times": {"this_property": ["Our DFT code, r²SCAN+rVV10 single point with density of states (56 atoms, 54 k-points, 420-point k-mesh for the density of states): 48 s on 16 vCPUs (AMD EPYC)."]}}